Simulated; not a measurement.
{"formula": "CoMn2N2", "space_group": "I4/mmm", "property": "relaxed structure and formation energy", "method": {"name": "r²SCAN", "program": "dft", "known_error": "On magnetic metals in our tests, it missed measured formation enthalpies by 0.08 eV per atom and volumes by 2% on average. Its competing phases and elements may have used any of our builds. Put on one zero, their energies agreed within 0.13 meV per atom in nine of ten, but about one magnetic run in fifty ended in another state."}, "notes": ["A learned potential took the relaxation's first steps, and DFT finished it. No distortion of lower symmetry was looked for, except any that an order of spins or orbitals brings, so the crystal may be unstable against one.", "The hull is built from a list of measured and predicted phases of these elements, in the same method. Most of those were relaxed by a learned potential and then loosely by DFT, which in a few left the potential's cell as it was.", "In our tests the cohesive energies of 22 transition metals missed by 0.4 eV per atom on average, and a compound carries its elements' errors in proportion.", "The states at the Fermi level are averaged over about 0.1 eV.", "r²SCAN can give a metal moments that are too large, or that the real one lacks, and can choose the wrong order.", "r²SCAN's large moments on Mn made several metals' volumes over 5% too large in our tests.", "r²SCAN puts the magnetic metals Cr, Fe and Co too low in energy beside many of their compounds, so this crystal's energy above the hull may be too high."], "caution": "Some of these results are doubtful; see the notes after them.", "structure": {"cell": {"a": 2.939, "c": 11.568}, "sites": [["Co", "2a", 0, 0, 0], ["Mn", "4e", 0, 0, 0.3413], ["N", "4e", 0, 0, 0.1574]], "relaxed_in": "r²SCAN", "before_relaxation": {"source": "a calculated one from the Alexandria database", "space_group": "I4/mmm", "cell": {"a": 2.856, "c": 11.496}, "sites": [["Co", "2a", 0, 0, 0], ["Mn", "4e", 0, 0, 0.3478], ["N", "4e", 0, 0, 0.1631]]}}, "values": {"formation_energy_eV_per_atom": -0.393, "energy_above_hull_meV_per_atom": 77, "cohesive_energy_eV_per_atom": 4.54, "band_gap_eV": 0.0, "states_at_fermi_level_per_eV_per_atom": 0.3, "unenhanced_sommerfeld_coefficient_mJ_per_K2_per_mol_of_atoms": 0.71, "density_g_per_cm3": 6.54, "volume_Å3_per_atom": 9.99, "magnetic_order": "antiferromagnetic", "kind_of_order_is_decided_in_this_method": false, "net_moment_μB_per_formula_unit": 0.0, "dimensions_of_bonding": 3, "is_polar": false, "nearest_neighbours_Å": {"Co–N": 1.82, "Mn–N": 2.08}, "neighbours": {"Co": "2 N at 1.82 Å (180° apart) and 8 Mn at 2.77 Å", "Mn": "5 N (4 at 2.08 and 1 at 2.13 Å), 4 Co at 2.77 Å and 8 Mn (4 at 2.94 and 4 at 2.96 Å)", "N": "1 Co at 1.82 Å and 5 Mn (4 at 2.08 and 1 at 2.13 Å)"}, "shortest_distances_of_other_pairs_Å": {"Co–Co": 2.94}, "lowest_mixture_of_other_formulas": [{"formula": "MnN", "space_group": "Fm-3m", "share_of_atoms": 0.8, "formation_energy_eV_per_atom": -0.587, "structure_is_from": "the Materials Project"}, {"formula": "Co", "share_of_atoms": 0.2}], "energy_above_that_mixture_meV_per_atom": 77}, "notes_on_the_results": {"notes": ["Through its 5 N, Mn shares edges with 8 Mn, and corners with 4 Mn (Mn–N–Mn 179°). That count leaves out Co.", "The formation energy is relative to ferromagnetic fcc Co (lower in r²SCAN than its usual form), antiferromagnetic δ-Mn (lower in r²SCAN than its usual form) and N₂ molecules.", "Learned potentials relaxed some other structures of this formula and put them higher, and DFT didn't calculate them, so one may still be lower.", "The magnetic order is undecided, since the lowest states are too close to rank with confidence."]}, "run_times": {"relaxation_and_ground_state": ["The learned potential PET-OMat, first guess at the structure, which DFT may not use (5 atoms): 8 s on 4 vCPUs (Intel Xeon).", "r²SCAN single point, 29 runs (spin-polarised): from 6 s (5 atoms, 243 k-points) to 28 s (10 atoms, 288 k-points, light settings) on 4 vCPUs, summing to 6.3 min.", "r²SCAN single point, 3 runs (10 atoms, spin-polarised, light settings): from 4 s (288 k-points) to 6 s (400 k-points) on 16 vCPUs (AMD EPYC), summing to 16 s.", "r²SCAN relaxation, 5 runs (5 atoms, 800 k-points, spin-polarised): from 17 s (7 steps) to 23 s (11 steps) on 4 vCPUs (Intel Xeon), summing to 1.7 min.", "r²SCAN relaxation, 5 runs (10 atoms, spin-polarised): from 10 s (392 k-points, 7 steps) to 27 s (450 k-points, 8 steps) on 16 vCPUs, summing to 80 s.", "r²SCAN single point (5 atoms, 576 k-points, spin-polarised, light settings): 12 s on 4 vCPUs (Intel Xeon).", "r²SCAN single point with band energies (10 atoms, 864 k-points, bands at 207 k-points, spin-polarised): 15 s on 16 vCPUs (AMD EPYC).", "Together these used 63 vCPU-minutes."]}}